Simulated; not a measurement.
{"formula": "Ru5PdGa6", "space_group": "Immm", "property": "Bader charges", "method": {"name": "r²SCAN, with Bader's analysis of the density", "program": "our DFT code", "known_error": "In our tests on over 100 crystals, our DFT code's and VASP's mean charges of an element differed by 0.01 e in the median, and by about 0.3 e at most, in perchlorates, where our DFT code's match a calculation with all the electrons."}, "notes": ["Sites are numbered by element in the order of the structure's list, and are given only where an element's atoms differ by 0.05 e or more.", "A Bader charge is not an oxidation state: in a salt it's usually smaller, and in an alloy it also counts how the atoms share the space.", "Our own script averages the atoms' charges, and gives any maximum of the density on a bond between two like atoms of a non-metal or metalloid to those atoms.", "Electrons between the atoms, as in an electride, count as an atom's unless the density has a maximum there."], "values": {"mean_charges_e": {"Ru": -0.59, "Pd": -0.53, "Ga": 0.58}, "charges_of_unlike_sites_e": {"Ru1": -0.6, "Ru2": -0.55, "Ru3": -0.62}, "mean_basin_volumes_Å3": {"Ru": 16.3, "Pd": 16.0, "Ga": 10.9}}, "structure": {"cell": {"a": 4.247, "b": 6.026, "c": 12.739}, "sites": [["Ru", "2a", 0, 0, 0], ["Ru", "4i", 0, 0, 0.3417], ["Ru", "4j", 0.5, 0, 0.1695], ["Pd", "2d", 0.5, 0, 0.5], ["Ga", "4h", 0, 0.2628, 0.5], ["Ga", "8l", 0, 0.2435, 0.1703]], "relaxed_in": "r²SCAN", "starting_structure": "a calculated one from the Alexandria database"}, "ground_state": {"method": "r²SCAN", "program": "our DFT code", "energy_above_hull_meV_per_atom": 1, "magnetic_order": "none"}, "run_times": {"this_property": ["Our DFT code, r²SCAN single point with Bader charges (12 atoms, 540 k-points): 53 s on 4 vCPUs (AMD EPYC)."]}}